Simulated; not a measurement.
{"formula": "Ba6PSe2Br3", "space_group": "C2/m", "property": "optical response and colour of a metal", "method": {"name": "r²SCAN+rVV10", "program": "dft", "known_error": "In our tests on 21 metals, its reflectance near 633 nm missed the measured one by 4 percentage points in the median, but by 19 to 28 in copper, TiN and AuAl₂, and in an earlier test by 38 in VN."}, "notes": ["The spectrum is that of independent particles, without local fields or spin–orbit coupling. The free electrons' damping isn't calculated, but taken as 0.1 eV. The transitions between bands are smeared by 0.1 eV, and their lifetimes, which would smooth peaks and dips, are left out.", "A reflectance is a flat surface's at normal incidence, and the colour is that of its mirror reflection in daylight. They and ε are means over polarisations. The film is free-standing and has that mean ε, and the sunlight is AM1.5G. The sphere is far smaller than the wavelength, and a value for a range is a mean over photon energy. The dip is the lowest clear local minimum from 390 to 750 nm, and its place is only rough.", "The lowest plasmon is taken as the first energy at which ε₁ rises through zero with an ε₂ under 2, or under 5 if that zero is sharp. The strongest peak of energy loss can lie far higher."], "structure": {"cell": {"a": 8.069, "b": 13.973, "c": 8.07, "beta": 109.44}, "sites": [["Ba", "4i", 0.2482, 0, 0.7709], ["Ba", "8j", 0.2383, 0.1622, 0.2281], ["P", "2a", 0, 0, 0], ["Se", "4g", 0, 0.3336, 0], ["Br", "2d", 0, 0.5, 0.5], ["Br", "4h", 0, 0.1687, 0.5]], "relaxed_in": "r²SCAN+rVV10", "starting_structure": "a calculated one from the Alexandria database"}, "values": {"unscreened_plasma_energy_of_free_electrons_eV": 3.22, "least_unscreened_plasma_energy_over_polarisations_eV": 3.15, "polarisation_of_plasmon_and_onset": "none, as they are those of the mean ε", "lowest_plasmon_eV": 1.5, "interband_onset_eV": null, "width_of_clear_window_above_plasmon_eV": 0.83, "reflectance_percent": {"450 nm": 12, "550 nm": 11, "633 nm": 5, "650 nm": 4}, "permittivity_at_633_nm": {"ε1": 2.4, "ε2": 0.31}, "dip_in_reflectance": {"wavelength_nm": 730, "reflectance_percent": 1}, "interband_ε2": {"0.5 eV": 0.33, "0.75 eV": 0.31, "1 eV": 0.43, "1.25 eV": 0.32, "1.5 eV": 0.24, "2 eV": 0.18, "3 eV": 1.5, "5 eV": 3.2}, "colour_CIELAB": {"L*": 38, "a*": -13, "b*": -7, "C*": 15}, "sunlight_absorbed_by_an_opaque_piece_percent": 66, "daylight_through_a_10_nm_film_percent": 90, "width_of_hyperbolic_range_eV": 0.0, "absorption_of_a_small_sphere_in_water_um2_per_um3": {"400 to 700 nm": 5.7, "700 to 1350 nm": 28}, "mean_interband_ε2_from_800_to_2500_nm": 0.33}, "ground_state": {"method": "r²SCAN+rVV10", "program": "dft", "energy_above_hull_meV_per_atom": 0, "magnetic_order": "none"}, "notes_on_the_results": {"notes": ["The free electrons' plasma energy is 3.22 eV (3.3 along b, 3.2 along a and 3.2 perpendicular to the ab plane). With the transitions between bands, the lowest plasmon lies at 1.50 eV, where the mean ε₁ rises through zero and ε₂, with the free electrons' part, is 0.55.", "Up to 8 eV, the mean ε₂ of the transitions between bands has local peaks of 1.7 at 2.6 eV and 5.5 at 6.4 eV. It is already over 1 at 0.3 eV, the lowest energy that is looked at, so no onset is given. But it falls under 1 higher up. Counting only energies below 5 eV, it stays there longest from 0.32 eV, and that stretch ends at 2.33 eV. It stays under 1 from the plasmon up to 2.33 eV, which is a clear window of 0.83 eV.", "Between 0.5 and 5 eV, a small sphere of it in water absorbs with its most prominent peak at 1.15 eV, where its cross-section for each volume is 117 μm² per μm³ and ε is −3.5 + 0.94i for the polarisation that absorbs most. The sphere's plasmon needs ε₁ near −3.5 and a small ε₂.", "From 7.52 eV to 8 eV, the highest that is looked at, ε₁ is negative for one polarisation and positive for another. But to count as hyperbolic it has to be larger in size than ε₂ in both, and no such range is 0.05 eV wide. Within that stretch it comes nearest at 7.88 eV, where ε is −0.32 + 3.6i along b and 1.0 + 4.2i perpendicular to the ab plane."]}, "run_times": {"this_property": ["r²SCAN+rVV10 single point with independent-particle optics (12 atoms, 160 k-points, 80-point k-mesh for the optics, 205 bands, k·p interpolation between the k-points): 1.9 min on 16 vCPUs (Intel Xeon)."]}}